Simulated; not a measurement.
{"formula": "Sc3TaO7", "space_group": "C222_1", "property": "Seebeck coefficient against doping and temperature", "of": {"carriers": "holes"}, "method": {"name": "Boltzmann equation at a constant relaxation time, on HSE06's bands with spin–orbit coupling, as our own script fitted them to its levels and r²SCAN's", "program": "The DFT code and BoltzTraP2 26.3.1", "known_error": "In our only tests with gaps over 1 eV in r²SCAN, on three oxides and TiCoSb, whose gaps reach 2.2 eV, it fell short of all 14 measured coefficients, typically by a third."}, "notes": ["BoltzTraP2 interpolated the bands from 90 k-points that symmetry leaves distinct, and misses further points near the edges by about 2 meV.", "Each mass is that of one parabolic band with as many holes and the same conductivity or Seebeck coefficient.", "The values without an axis are for grains of all orientations side by side.", "While one sign of carrier conducts, the coefficient depends on how the relaxation time changes with energy, and not on its length. The second set of values has scattering in proportion to the density of states, which in doped crystals missed measurements by more, nearly always falling short, and sometimes had the wrong sign.", "Doping only moves the Fermi level in the static crystal's bands, which is crude at 10²¹ per cm³. Phonon drag and polarons are left out, and whether the crystal can be so doped or so heated isn't calculated.", "The remaining notes are on the crystal's structure and ground state.", "In a wide-gap oxide of Ti, V, Nb, Ta, Mo or W, the gap in r²SCAN is typically 0 to 15% below the measured edge of absorption, by our tests."], "caution": "Some of these results are doubtful; see the notes after them.", "values": {"net_doping_per_cm3": [1e+18, 1e+19, 1e+20, 1e+21], "seebeck_coefficient_microvolt_per_K": {"300 K": [643, 446, 260, 104], "600 K": [738, 540, 343, 153], "900 K": [783, 585, 387, 192]}, "seebeck_coefficient_with_scattering_by_density_of_states_microvolt_per_K": {"300 K": [536, 339, 158, 52], "600 K": [657, 459, 265, 95], "900 K": [719, 521, 324, 136]}, "seebeck_coefficient_by_axis_microvolt_per_K": {"a": {"300 K": [601, 404, 217, 66], "600 K": [709, 511, 316, 142], "900 K": [786, 588, 391, 210]}, "b": {"300 K": [684, 487, 296, 115], "600 K": [750, 551, 353, 152], "900 K": [776, 578, 380, 179]}, "c": {"300 K": [638, 441, 256, 109], "600 K": [743, 545, 349, 162], "900 K": [791, 593, 395, 202]}}, "conductivity_over_relaxation_time_1e18_per_ohm_m_s": {"300 K": [0.013, 0.13, 1.2, 11], "600 K": [0.0094, 0.094, 0.93, 8.0], "900 K": [0.0068, 0.068, 0.67, 6.0]}, "conductivity_over_relaxation_time_by_axis_1e18_per_ohm_m_s": {"a": {"300 K": [0.013, 0.13, 1.2, 6.6], "600 K": [0.0068, 0.068, 0.65, 4.8], "900 K": [0.0046, 0.046, 0.45, 3.9]}, "b": {"300 K": [0.015, 0.15, 1.5, 17], "600 K": [0.014, 0.14, 1.4, 12], "900 K": [0.01, 0.1, 0.99, 8.8]}, "c": {"300 K": [0.011, 0.1, 1.0, 8.5], "600 K": [0.0078, 0.078, 0.77, 6.7], "900 K": [0.0058, 0.058, 0.58, 5.2]}}, "fermi_level_below_the_valence_band_top_eV": {"300 K": [-0.12, -0.06, 0.01, 0.1], "600 K": [-0.31, -0.2, -0.07, 0.07], "900 K": [-0.54, -0.36, -0.18, 0.01]}, "conductivity_mass_in_electron_masses": {"300 K": [2.2, 2.2, 2.3, 2.6], "600 K": [3.0, 3.0, 3.0, 3.5], "900 K": [4.1, 4.1, 4.2, 4.7]}, "seebeck_mass_in_electron_masses": {"300 K": [3.2, 3.2, 3.4, 3.7], "600 K": [3.3, 3.3, 3.3, 3.1], "900 K": [3.1, 3.1, 3.1, 3.0]}, "highest_power_factor_over_relaxation_time_1e10_W_per_m_K2_s": {"300 K": 13, "600 K": 19, "900 K": 22}, "doping_at_that_power_factor_per_cm3": {"300 K": 5e+20, "600 K": 7e+20, "900 K": 1e+21}, "seebeck_coefficient_at_that_power_factor_microvolt_per_K": {"300 K": 144, "600 K": 181, "900 K": 192}, "gap_of_these_bands_eV": 5.07}, "structure": {"cell": {"a": 7.227, "b": 10.016, "c": 7.079}, "sites": [["Sc", "4a", 0.0466, 0, 0], ["Sc", "8c", 0.2302, 0.2649, 0.2396], ["Ta", "4a", 0.5034, 0, 0], ["O", "4b", 0, 0.1453, 0.25], ["O", "4b", 0, 0.417, 0.25], ["O", "4b", 0, 0.8743, 0.25], ["O", "8c", 0.1805, 0.367, 0.943], ["O", "8c", 0.2148, 0.3749, 0.5269]], "relaxed_in": "r²SCAN", "starting_structure": "a guess, made by putting other elements into another crystal's structure, and relaxing or resizing it with learned potentials"}, "ground_state": {"method": "r²SCAN", "program": "dft", "energy_above_hull_meV_per_atom": 95, "magnetic_order": "none"}, "notes_on_the_results": {"notes": ["The bands are r²SCAN's, corrected by a fit to HSE06's own levels at 38 k-points. Near the edges the fit misses a point that is left out of it by about 3 meV, on average.", "The bands have a gap of 5.07 eV, against a gap of 3.94 eV in r²SCAN with spin–orbit coupling.", "Within 0.3 eV of their top, the valence bands have maxima at the zone-boundary point k = (0, 1, 0) (one valley), at a point near k = (0.33, 0, 0) (2 valleys, 0.05 eV lower), at Γ (one valley, 0.21 eV lower), at the zone-boundary point k = (0, 1, 0.5) (one valley, 0.24 eV lower) and further off at other points. Here k is in the reciprocal axes of the conventional cell. Valleys with a barrier of under 15 meV between them count as one.", "The highest power factor is sought among the dopings of 10¹⁷ to 10²¹ per cm³ that give the coefficient the carriers' own sign, and leave the Fermi level within 0.5 eV of the gap. At 900 K it is still rising at one of those limits.", "The remaining notes are on the crystal's structure and ground state.", "Learned potentials relaxed some other structures of this formula and put them higher, and DFT didn't calculate them, so one may still be lower."]}, "run_times": {"this_property": ["r²SCAN+SOC single point with band energies, 4 runs (22 atoms, 48 k-points): from 20 s (bands at 8 k-points) to 42 s (bands at 45 k-points) on 16 vCPUs (AMD EPYC), summing to 2.2 min.", "Gaussian-process model of a hybrid's correction to the bands, 3 runs: 1 to 2 s each on 4 vCPUs (Intel Xeon), summing to 4 s.", "HSE06+SOC single point with band energies, 5 runs (22 atoms, 3×3×3 k-mesh, bands at 6 k-points, light settings): 70 s to 1.8 min each on 32 vCPUs, summing to 7.4 min.", "BoltzTraP2, band interpolation and Boltzmann transport (22 atoms, 38 bands, 90 irreducible k-points): 13 s on 4 vCPUs (Intel Xeon).", "BoltzTraP2, band interpolation and search for valleys (22 atoms, 38 bands, 90 irreducible k-points): 2 s on 4 vCPUs (Intel Xeon).", "Together these used 4.6 vCPU-hours."]}}